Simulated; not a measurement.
{"formula": "ZrTiNi2Ge4", "space_group": "P4mm", "property": "magnetic ground state among collinear orders", "method": {"name": "r²SCAN", "program": "dft", "known_error": "On metals of V to Ni other than oxides and halides in our tests, it told rightly whether a magnet has a net moment or is an antiferromagnet in 82 of 96, made strong magnets' net moments 14% too large on average, and gave moments to 13 of 22 that have no magnetic order. Its competing phases and elements may have used any of our builds. Put on one zero, their energies agreed within 0.13 meV per atom in nine of ten, but about one magnetic run in fifty ended in another state."}, "notes": ["The moments are spins alone, and a site's is that within a sphere whose radius is about 0.4 of its atom's shortest bond.", "The polarisation is averaged over about 0.1 eV.", "Moments that are too large can reverse the polarisation's sign, as they do in iron.", "In our tests r²SCAN made most magnetic metals' net moments too large, a few by over half. A weak moment can be several times too large, and even a large one may not be real."], "caution": "Some of these results are doubtful; see the notes after them.", "values": {"magnetic_order": "ferromagnetic", "kind_of_order_is_decided_in_this_method": false, "net_moment_μB_per_formula_unit": 1.2, "magnetisation_T": 0.11, "site_moments_μB": {"Zr": 0.06, "Ti": 0.18, "Ni": 0.46}, "spin_polarisation_at_fermi_level_percent": 14, "list_of_orders": [{"order": "parallel spins", "energy_meV_per_magnetic_atom": 0}, {"order": "spins opposed in none of the Ni–Ni pairs at 2.64 Å and all of the Ni–Ti pairs at 6.90 Å", "energy_meV_per_magnetic_atom": 1.0}, {"order": "spins opposed in half of the Ni–Ni pairs at 2.64 Å (no moment on Ti and 0.2 μB on Ni)", "energy_meV_per_magnetic_atom": 13.4}]}, "structure": {"cell": {"a": 3.728, "c": 8.824}, "sites": [["Zr", "1a", 0, 0, 0], ["Ti", "1b", 0.5, 0.5, 0.4813], ["Ni", "2c", 0.5, 0, 0.7284], ["Ge", "1a", 0, 0, 0.5615], ["Ge", "1b", 0.5, 0.5, 0.8949], ["Ge", "2c", 0.5, 0, 0.2497]], "relaxed_in": "r²SCAN", "starting_structure": "a calculated one from the Open Quantum Materials Database"}, "ground_state": {"method": "r²SCAN", "program": "dft", "energy_above_hull_meV_per_atom": 89}, "notes_on_the_results": {"notes": ["By their coarse meshes of k-points, the list's energies can be several meV off.", "The magnetic order is undecided, since the lowest states are too close to rank with confidence. One of them has opposed spins and no net moment, and the values are for another. DFT often gives a metal weak moments that the real one lacks, so this one's may not be real.", "This is the lowest state found from nine collinear starts. The list's distances and energies, per Ni, are from rougher runs with fewer k-points, on the structure relaxed from parallel spins. With the full k-points, and relaxed only where that promised a gain, the best other state lies 1.2 meV per Ni higher. The list leaves out the state without moments, which lies at +15.7."]}}